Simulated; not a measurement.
{"formula": "SrRh2O4", "space_group": "Pnma", "property": "spin–orbit splittings at the band edges", "method": {"name": "r²SCAN with spin–orbit coupling", "program": "dft", "known_error": "In our tests on 11 semiconductors with no atom heavier than tellurium, r²SCAN's split-off energies were typically 5% under the measured ones (in Carrier and Wei, arXiv:cond-mat/0403409), while its gaps are usually too narrow, and its spin splittings have had only one test against measurement (Sakano et al., arXiv:1205.3005)."}, "notes": ["The bands, and so the gap, were made self-consistent with spin–orbit coupling, with no atom moved.", "The crystal has an inversion, which with time reversal keeps every level twofold, so no band's spins are split.", "Coordinates of k are in the reciprocal axes of the conventional cell."], "caution": "The crystal's structure or ground state is in some doubt; see the notes after the results.", "structure": {"cell": {"a": 9.256, "b": 3.168, "c": 10.967}, "sites": [["Sr", "4c", 0.2369, 0.25, 0.1612], ["Rh", "4c", 0.0557, 0.25, 0.3868], ["Rh", "4c", 0.087, 0.25, 0.9015], ["O", "4c", 0.08, 0.25, 0.5728], ["O", "4c", 0.3058, 0.25, 0.842], ["O", "4c", 0.385, 0.25, 0.5212], ["O", "4c", 0.4657, 0.25, 0.2892]], "relaxed_in": "r²SCAN", "starting_structure": "a calculated one from the Alexandria database"}, "values": {"r²SCAN_gap_without_the_coupling_eV": 0.96, "r²SCAN_gap_with_the_coupling_eV": 0.97, "valence_top_at": "near k = (0.33, 0, 0)", "conduction_bottom_at": "Γ", "valence_spin_splitting_meV": 0, "valence_spin_splitting_coefficient_α_eV_Å": 0, "conduction_spin_splitting_meV": 0, "conduction_spin_splitting_coefficient_α_eV_Å": 0}, "ground_state": {"method": "r²SCAN", "program": "dft", "energy_above_hull_meV_per_atom": 0, "magnetic_order": "none"}, "notes_on_the_results": {"notes": ["Without the coupling, neither edge is a threefold level that lies clear of the other bands, so no split-off energy is given.", "The remaining notes are on the crystal's structure and ground state.", "In our tests on compounds of Rh, Ir, Pd, Pt or Au with oxygen or a halogen, so narrow a gap in r²SCAN was typically 45 to 65% narrower than HSE06's, which may itself be too wide."]}, "run_times": {"this_property": ["r²SCAN+SOC single point with band energies (28 atoms, 60 k-points, with a search for the band edges over many further k-points): 33 s on 16 vCPUs (AMD EPYC)."]}}